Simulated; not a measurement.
{"formula": "Ba2NdSbO6", "space_group": "R-3", "property": "orbital make-up of the electronic states", "method": {"name": "r²SCAN, with Löwdin's projections of the states", "program": "our DFT code", "known_error": "In our tests on 61 crystals, our DFT code and VASP agreed within 0.05 eV on a centre and 1 point on a share nine times in ten, but another choice of orbitals often changes a share by 10 to 60% of itself, and typically moves a centre by 0.1 eV, or by 0.3 for an early metal's d and 0.7 for a metal's p."}, "notes": ["Our DFT code projects the states on free atoms' orbitals, made orthogonal by Löwdin's method, and our own script averages over energy, so counts and shares are approximate.", "A shell's centre is the mean energy of the middle 80% of its filled states, over all its element's atoms, and its marks are the means around their 10% and 90% points. Its count includes its share of the bonds, so a formally empty shell has one too.", "What a shell has below the lowest energy that is counted, as in the 2s bands of N, O and F, is left out, so its count can be short.", "Energies are from the valence-band top, and states are counted down to −12 eV, or −17 for Ba 5p and Sb 5s. A shell may have gaps between its marks, so its centre is a mean and needn't be a level. Weight in a distant band can pull a mark far out, and the centre too.", "The shares of the highest filled and the lowest empty state are means over any states that are degenerate with them. Those within 0.3 eV can differ, since a flatter band nearby can outweigh that state.", "The rest of the states lies in shells that aren't named, such as most elements' outer s, or in no orbital, as between the atoms. At the lowest empty state it is so large that the named shells are a poor description. Most metals' empty p shells aren't projected on, so their neighbours' counts and shares take in part of that weight.", "The empty d shell of Ba is projected on for the shares, and not for the counts.", "The d shells of Ba and Nd are wide enough to take in part of the neighbours' states, so their weight in the filled states can be too high.", "These states are calculated without spin–orbit coupling, which would split Ba 5p and Sb 5p.", "The remaining notes are on the crystal's structure and ground state.", "Nd is calculated as trivalent, with its 4f electrons held in the core, so their moment and levels are left out. Its PAW file is pslibrary's, regenerated with an added f projector that was set by agreement with VASP.", "The gap in r²SCAN is usually too narrow, but the 4f levels that are left out, above all Pr's and Tb's, can really lie inside a wide gap, and make the real one narrower still.", "The ground state's values with spin–orbit coupling are our DFT code's without it, plus the changes that VASP finds in r²SCAN, since our DFT code can't add it with our PAW files that hold 4f electrons in the core."], "values": {"filled_shells": {"Ba 5p": {"electrons_per_atom": 5.9, "centre_eV": -10.68, "lower_mark_eV": -10.8, "upper_mark_eV": -10.3}, "Nd 5d": {"electrons_per_atom": 1.4, "centre_eV": -2.25, "lower_mark_eV": -6.5, "upper_mark_eV": -1.0}, "Sb 5s": {"electrons_per_atom": 0.7, "centre_eV": -6.95, "lower_mark_eV": -9.9, "upper_mark_eV": -6.7}, "Sb 5p": {"electrons_per_atom": 1.1, "centre_eV": -3.76, "lower_mark_eV": -4.1, "upper_mark_eV": -3.1}, "O 2p": {"electrons_per_atom": 5.1, "centre_eV": -1.48, "lower_mark_eV": -4.1, "upper_mark_eV": -0.3}}, "shares_within_0.3_eV_of_the_valence_band_top_percent": {"O 2p": 95, "Ba 5d": 2, "the rest": 2}, "shares_within_0.3_eV_of_the_conduction_band_bottom_percent": {"Sb 5s": 32, "O 2p": 23, "Nd 5d": 20, "Ba 5d": 2, "the rest": 23}, "shares_of_the_highest_filled_state_percent": {"O 2p": 96, "Ba 5d": 3, "the rest": 1}, "shares_of_the_lowest_empty_state_percent": {"Sb 5s": 18, "O 2p": 18, "the rest": 64}}, "structure": {"cell": {"a": 6.087, "c": 14.798}, "sites": [["Ba", "6c", 0, 0, 0.251], ["Nd", "3a", 0, 0, 0], ["Sb", "3b", 0, 0, 0.5], ["O", "18f", 0.0273, 0.4727, 0.2443]], "relaxed_in": "r²SCAN", "starting_structure": "a calculated one from the Materials Project"}, "ground_state": {"method": "r²SCAN", "program": "our DFT code", "energy_above_hull_meV_per_atom": 0, "magnetic_order_without_4f_moments": "none"}, "notes_on_the_results": {"notes": ["The highest energy at which Ba 5p holds most of the states is −10.52 eV, and the next band begins 3.20 eV above that."]}, "run_times": {"this_property": ["Our DFT code, r²SCAN single point with density of states, 2 runs (10 atoms, 5×5×5 k-mesh, 11×11×11 k-mesh for the density of states): 12 to 13 s each on 16 vCPUs (AMD EPYC).", "Of these, the runs added for the analysis of the shells (methods run: r²SCAN) used 3.5 vCPU-minutes.", "Of these, the runs added for the analysis of the band edges (methods run: r²SCAN) used 3.2 vCPU-minutes.", "A calculation may also rest on runs that weren't added for it."]}}